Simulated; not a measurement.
{"formula": "Cs6InAs3", "space_group": "P2_1/m", "property": "infrared spectrum", "method": {"name": "r²SCAN+rVV10, from the harmonic vibrations at Γ and the Born charges, with the response to a field in r²SCAN", "program": "dft", "known_error": "In our tests of r²SCAN on 200 measured infrared and Raman lines of 41 crystals, half of the frequencies were within 1.6% and nine in ten within 7%, soft ones worst, but no intensity was compared with a measurement."}, "notes": ["By symmetry, the optical modes are 20Ag + 10Bg, seen in Raman spectra alone; and 9Au + 18Bu, seen in infrared spectra alone.", "Only a few kinds of bond are examined in naming a mode's motion, so it may also stretch others.", "The lines are at their harmonic, transverse frequencies. Stability away from Γ wasn't calculated. Intensities are areas, averaged over directions and for a mole of the formula as it's written. A relative one has the largest as 100, and is null where symmetry forbids the line. Brackets give the direction of the field that is absorbed. Only the main shares of the kinetic energy are given.", "The remaining notes are on the crystal's structure and ground state.", "The gap in r²SCAN+rVV10 is typically 20 to 30% too narrow, by our tests."], "caution": "Some of these results are doubtful; see the notes after them.", "structure": {"cell": {"a": 10.403, "b": 6.306, "c": 12.141, "beta": 101.38}, "sites": [["Cs", "2e", 0.0389, 0.25, 0.0748], ["Cs", "2e", 0.055, 0.25, 0.4529], ["Cs", "2e", 0.3718, 0.25, 0.985], ["Cs", "2e", 0.3852, 0.25, 0.3261], ["Cs", "2e", 0.4055, 0.25, 0.6374], ["Cs", "2e", 0.7443, 0.25, 0.2163], ["In", "2e", 0.8285, 0.25, 0.7225], ["As", "2e", 0.0824, 0.25, 0.7712], ["As", "2e", 0.6872, 0.25, 0.8808], ["As", "2e", 0.71, 0.25, 0.5119]], "relaxed_in": "r²SCAN+rVV10", "starting_structure": "a measured one from the Crystallography Open Database"}, "values": {"infrared_active_lines": 27, "strongest_line_cm-1": 212, "its_intensity_km_per_mol": 268, "total_intensity_km_per_mol": 1287, "highest_polar_longitudinal_frequency_cm-1": 224, "lines": [{"frequency_cm-1": 27, "symmetry": "Bg", "relative_intensity": null, "raman_active": true, "kinetic_energy": "Cs 71%, As 29%"}, {"frequency_cm-1": 32, "symmetry": "Au (∥ b)", "relative_intensity": 0, "raman_active": false, "kinetic_energy": "Cs 88%"}, {"frequency_cm-1": 32, "symmetry": "Ag", "relative_intensity": null, "raman_active": true, "kinetic_energy": "Cs 100%"}, {"frequency_cm-1": 33, "symmetry": "Ag", "relative_intensity": null, "raman_active": true, "kinetic_energy": "Cs 99%"}, {"frequency_cm-1": 33, "symmetry": "Au (∥ b)", "relative_intensity": 1, "raman_active": false, "kinetic_energy": "Cs 96%"}, {"frequency_cm-1": 35, "symmetry": "Ag", "relative_intensity": null, "raman_active": true, "kinetic_energy": "Cs 97%"}, {"frequency_cm-1": 37, "symmetry": "Bu (⊥ b)", "relative_intensity": 0, "raman_active": false, "kinetic_energy": "Cs 89%"}, {"frequency_cm-1": 37, "symmetry": "Bg", "relative_intensity": null, "raman_active": true, "kinetic_energy": "Cs 74%, As 20%"}, {"frequency_cm-1": 39, "symmetry": "Au (∥ b)", "relative_intensity": 0, "raman_active": false, "kinetic_energy": "Cs 87%"}, {"frequency_cm-1": 41, "symmetry": "Bu (⊥ b)", "relative_intensity": 1, "raman_active": false, "kinetic_energy": "Cs 97%"}, {"frequency_cm-1": 42, "symmetry": "Bu (⊥ b)", "relative_intensity": 3, "raman_active": false, "kinetic_energy": "Cs 93%"}, {"frequency_cm-1": 47, "symmetry": "Au (∥ b)", "relative_intensity": 0, "raman_active": false, "kinetic_energy": "Cs 64%, As 35%"}, {"frequency_cm-1": 47, "symmetry": "Ag", "relative_intensity": null, "raman_active": true, "kinetic_energy": "Cs 75%"}, {"frequency_cm-1": 49, "symmetry": "Ag", "relative_intensity": null, "raman_active": true, "kinetic_energy": "Cs 83%"}, {"frequency_cm-1": 51, "symmetry": "Bu (⊥ b)", "relative_intensity": 3, "raman_active": false, "kinetic_energy": "Cs 97%"}, {"frequency_cm-1": 52, "symmetry": "Ag", "relative_intensity": null, "raman_active": true, "kinetic_energy": "Cs 75%"}, {"frequency_cm-1": 55, "symmetry": "Bu (⊥ b)", "relative_intensity": 3, "raman_active": false, "kinetic_energy": "Cs 92%"}, {"frequency_cm-1": 55, "symmetry": "Bg", "relative_intensity": null, "raman_active": true, "kinetic_energy": "Cs 55%, As 42%"}, {"frequency_cm-1": 58, "symmetry": "Ag", "relative_intensity": null, "raman_active": true, "kinetic_energy": "Cs 88%"}, {"frequency_cm-1": 60, "symmetry": "Ag", "relative_intensity": null, "raman_active": true, "kinetic_energy": "Cs 70%, As 25%"}, {"frequency_cm-1": 60, "symmetry": "Bu (⊥ b)", "relative_intensity": 2, "raman_active": false, "kinetic_energy": "Cs 94%"}, {"frequency_cm-1": 61, "symmetry": "Bg", "relative_intensity": null, "raman_active": true, "kinetic_energy": "As 43%, Cs 41%, In 16%"}, {"frequency_cm-1": 62, "symmetry": "Bu (⊥ b)", "relative_intensity": 13, "raman_active": false, "kinetic_energy": "Cs 76%, As 18%"}, {"frequency_cm-1": 62, "symmetry": "Ag", "relative_intensity": null, "raman_active": true, "kinetic_energy": "Cs 83%"}, {"frequency_cm-1": 63, "symmetry": "Ag", "relative_intensity": null, "raman_active": true, "kinetic_energy": "Cs 50%, As 26%, In 24%"}, {"frequency_cm-1": 65, "symmetry": "Bu (⊥ b)", "relative_intensity": 9, "raman_active": false, "kinetic_energy": "Cs 81%"}, {"frequency_cm-1": 66, "symmetry": "Ag", "relative_intensity": null, "raman_active": true, "kinetic_energy": "Cs 63%, As 26%"}, {"frequency_cm-1": 67, "symmetry": "Au (∥ b)", "relative_intensity": 0, "raman_active": false, "kinetic_energy": "Cs 58%, As 36%"}, {"frequency_cm-1": 68, "symmetry": "Bu (⊥ b)", "relative_intensity": 2, "raman_active": false, "kinetic_energy": "Cs 75%, As 15%"}, {"frequency_cm-1": 68, "symmetry": "Bu (⊥ b)", "relative_intensity": 12, "raman_active": false, "kinetic_energy": "Cs 68%, As 23%"}, {"frequency_cm-1": 71, "symmetry": "Ag", "relative_intensity": null, "raman_active": true, "kinetic_energy": "Cs 93%"}, {"frequency_cm-1": 72, "symmetry": "Ag", "relative_intensity": null, "raman_active": true, "kinetic_energy": "Cs 97%"}, {"frequency_cm-1": 75, "symmetry": "Bg", "relative_intensity": null, "raman_active": true, "kinetic_energy": "As 63%, Cs 35%", "motion": "turns InAs₃ groups"}, {"frequency_cm-1": 75, "symmetry": "Ag", "relative_intensity": null, "raman_active": true, "kinetic_energy": "Cs 60%, As 25%, In 16%"}, {"frequency_cm-1": 76, "symmetry": "Bu (⊥ b)", "relative_intensity": 28, "raman_active": false, "kinetic_energy": "Cs 56%, As 35%"}, {"frequency_cm-1": 77, "symmetry": "Au (∥ b)", "relative_intensity": 94, "raman_active": false, "kinetic_energy": "As 64%, Cs 28%", "motion": "shifts InAs₃ groups"}, {"frequency_cm-1": 78, "symmetry": "Bu (⊥ b)", "relative_intensity": 40, "raman_active": false, "kinetic_energy": "Cs 63%, As 26%"}, {"frequency_cm-1": 80, "symmetry": "Au (∥ b)", "relative_intensity": 2, "raman_active": false, "kinetic_energy": "As 54%, Cs 45%"}, {"frequency_cm-1": 81, "symmetry": "Bg", "relative_intensity": null, "raman_active": true, "kinetic_energy": "As 51%, Cs 45%"}, {"frequency_cm-1": 82, "symmetry": "Ag", "relative_intensity": null, "raman_active": true, "kinetic_energy": "Cs 53%, As 46%"}, {"frequency_cm-1": 84, "symmetry": "Bu (⊥ b)", "relative_intensity": 7, "raman_active": false, "kinetic_energy": "Cs 55%, As 42%"}, {"frequency_cm-1": 84, "symmetry": "Au (∥ b)", "relative_intensity": 0, "raman_active": false, "kinetic_energy": "As 50%, Cs 48%"}, {"frequency_cm-1": 87, "symmetry": "Bg", "relative_intensity": null, "raman_active": true, "kinetic_energy": "Cs 81%"}, {"frequency_cm-1": 89, "symmetry": "Bg", "relative_intensity": null, "raman_active": true, "kinetic_energy": "Cs 62%, As 27%"}, {"frequency_cm-1": 91, "symmetry": "Bu (⊥ b)", "relative_intensity": 23, "raman_active": false, "kinetic_energy": "As 77%", "motion": "bends InAs₃ groups"}, {"frequency_cm-1": 94, "symmetry": "Bg", "relative_intensity": null, "raman_active": true, "kinetic_energy": "Cs 87%"}, {"frequency_cm-1": 98, "symmetry": "Au (∥ b)", "relative_intensity": 2, "raman_active": false, "kinetic_energy": "In 71%", "motion": "bends InAs₃ groups"}, {"frequency_cm-1": 99, "symmetry": "Bu (⊥ b)", "relative_intensity": 19, "raman_active": false, "kinetic_energy": "As 74%, In 18%", "motion": "bends InAs₃ groups"}, {"frequency_cm-1": 102, "symmetry": "Bg", "relative_intensity": null, "raman_active": true, "kinetic_energy": "Cs 48%, In 46%"}, {"frequency_cm-1": 104, "symmetry": "Ag", "relative_intensity": null, "raman_active": true, "kinetic_energy": "As 83%", "motion": "bends InAs₃ groups"}, {"frequency_cm-1": 105, "symmetry": "Ag", "relative_intensity": null, "raman_active": true, "kinetic_energy": "As 87%", "motion": "bends InAs₃ groups"}, {"frequency_cm-1": 175, "symmetry": "Bu (⊥ b)", "relative_intensity": 22, "raman_active": false, "kinetic_energy": "As 91%", "motion": "stretches In–As"}, {"frequency_cm-1": 179, "symmetry": "Ag", "relative_intensity": null, "raman_active": true, "kinetic_energy": "As 95%", "motion": "stretches In–As"}, {"frequency_cm-1": 196, "symmetry": "Bu (⊥ b)", "relative_intensity": 94, "raman_active": false, "kinetic_energy": "As 64%, In 36%", "motion": "stretches In–As antisymmetrically"}, {"frequency_cm-1": 197, "symmetry": "Ag", "relative_intensity": null, "raman_active": true, "kinetic_energy": "As 61%, In 39%", "motion": "stretches In–As antisymmetrically"}, {"frequency_cm-1": 206, "symmetry": "Ag", "relative_intensity": null, "raman_active": true, "kinetic_energy": "As 56%, In 44%", "motion": "stretches In–As antisymmetrically"}, {"frequency_cm-1": 212, "symmetry": "Bu (⊥ b)", "relative_intensity": 100, "raman_active": false, "kinetic_energy": "As 58%, In 42%", "motion": "stretches In–As antisymmetrically"}]}, "ground_state": {"method": "r²SCAN+rVV10", "program": "dft", "energy_above_hull_meV_per_atom": 0, "magnetic_order": "none"}, "notes_on_the_results": {"notes": ["The second strongest line, at 196 cm⁻¹, is 94% as strong as the strongest, so a small error could make them change places.", "The Born charges, as means over directions and each element's atoms, are 1.16 for Cs, 1.52 for In and −2.82 for As. A line's dipole needn't follow from the mean Born charges, since their principal values run from 0.74 to 1.66 for Cs, from −0.64 to 2.67 for In and from −3.80 to −2.21 for As."]}, "run_times": {"this_property": ["r²SCAN+rVV10 finite-difference Γ-point phonons with their ground state (20 atoms, 32 k-points): 10 min on 16 vCPUs (Intel Xeon).", "r²SCAN DFPT permittivity and Born charges with their ground state (20 atoms, 32 k-points, further k-points of its own for the field's response): 5.0 min on 16 vCPUs (Intel Xeon).", "Together these used 4.0 vCPU-hours."]}}